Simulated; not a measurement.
{"formula": "CaPd4Si3", "space_group": "P4/mmm", "property": "electric field gradients and quadrupole couplings", "method": {"name": "r²SCAN", "program": "our DFT code", "known_error": "In our tests on 74 crystals, 83 quadrupole couplings of various elements lay typically 10% from the measured ones, and within 25% four times in five, though small ones can be far off."}, "notes": ["The gradients are for atoms at rest. Vzz is the tensor's principal value of largest size. A coupling is the size of eQVzz/h, for the isotope's tabulated quadrupole moment Q (Stone, IAEA, INDC(NDS)-0833, 2021). A site's number counts its element's sites in the structure's order.", "The gradient at Pd is what is left of large parts that cancel. In our repeats of gradients over 0.3 × 10²¹ V/m² that passed our other checks, our DFT code's and VASP's sizes differed by over a quarter at 3 of 36 sites of Pd and 12 of 55 of Pt."], "caution": "Some of these results are doubtful; see the notes after them.", "values": {"sites": {"Ca": {"Vzz_1e21_V_per_m2": -0.41, "asymmetry": 0.0, "Vzz_axis": "along c", "isotope": "43Ca", "quadrupole_coupling_size_MHz": 0.401, "highest_NQR_line_MHz": 0.086}, "Pd": {"Vzz_1e21_V_per_m2": 0.83, "asymmetry": 0.35, "isotope": "105Pd", "quadrupole_coupling_size_MHz": 13.3, "highest_NQR_line_MHz": 3.89}, "Si1": {"Vzz_1e21_V_per_m2": 0.89, "asymmetry": 0.0}, "Si2": {"Vzz_1e21_V_per_m2": -0.48, "asymmetry": 0.0}}}, "structure": {"cell": {"a": 4.104, "c": 7.84}, "sites": [["Ca", "1a", 0, 0, 0], ["Pd", "4i", 0, 0.5, 0.319], ["Si", "1b", 0, 0, 0.5], ["Si", "2h", 0.5, 0.5, 0.1523]], "relaxed_in": "r²SCAN", "starting_structure": "a calculated one from the Alexandria database"}, "ground_state": {"method": "r²SCAN", "program": "our DFT code", "energy_above_hull_meV_per_atom": 23, "magnetic_order": "none"}, "notes_on_the_results": {"notes": ["At Pd, Si1 and Si2, a coarser mesh of k-points may change the gradient by up to a quarter, or by 0.04 × 10²¹ V/m² where it is small."]}, "run_times": {"this_property": ["Our DFT code, r²SCAN single point with electric field gradients (8 atoms, 3,072 k-points): 13 s on 16 vCPUs (AMD EPYC).", "Our DFT code, r²SCAN single point with electric field gradients (8 atoms, 1,440 k-points): 20 s on 4 vCPUs (AMD EPYC).", "Together these used 4.8 vCPU-minutes."]}}